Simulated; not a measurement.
{"formula": "Ti2Ta2Mo", "space_group": "C2/m", "property": "relaxed structure and formation energy", "method": {"name": "r²SCAN", "program": "dft", "known_error": "On alloys and other crystals with few anions or none in our tests, it missed measured formation enthalpies by 0.05 eV per atom and volumes by 1.5% on average. Its competing phases and elements may have used any of our builds. Put on one zero, their energies agreed within 0.13 meV per atom in nine of ten, but about one magnetic run in fifty ended in another state."}, "notes": ["A learned potential took the relaxation's first steps, and DFT finished it. No distortion of lower symmetry was looked for, except any that an order of spins or orbitals brings, so the crystal may be unstable against one.", "The values with spin–orbit coupling rest on a further run, with no atom moved. All the others leave it out.", "The hull is built from a list of measured and predicted phases of these elements, in the same method. Most of those were relaxed by a learned potential and then loosely by DFT, which in a few left the potential's cell as it was.", "In our tests the cohesive energies of 22 transition metals missed by 0.4 eV per atom on average, and a compound carries its elements' errors in proportion.", "The states at the Fermi level are averaged over about 0.1 eV.", "The formation energy is relative to ω-Ti (lower in r²SCAN than its usual form), bcc Ta and bcc Mo.", "Our list of phases has no other structure of this formula, so none was compared."], "values": {"formation_energy_eV_per_atom": -0.048, "energy_above_hull_meV_per_atom": 47, "cohesive_energy_eV_per_atom": 6.23, "band_gap_eV": 0.0, "states_at_fermi_level_per_eV_per_atom": 1.12, "unenhanced_sommerfeld_coefficient_mJ_per_K2_per_mol_of_atoms": 2.63, "density_g_per_cm3": 10.78, "volume_Å3_per_atom": 17.06, "magnetic_order": "none", "formation_energy_with_spin_orbit_eV_per_atom": -0.054, "band_gap_with_spin_orbit_eV": 0.0, "states_at_fermi_level_with_spin_orbit_per_eV_per_atom": 1.13, "dimensions_of_bonding": 3, "is_polar": false, "nearest_neighbours_Å": {"Ti–Mo": 2.7, "Ta–Mo": 2.72}, "neighbours": {"Ti": "3 Mo (2 at 2.70 and 1 at 3.38 Å), 6 Ta at 2.86 to 3.10 Å and 5 Ti (2 at 2.88, 2 at 3.21 and 1 at 3.44 Å)", "Ta": "3 Mo (2 at 2.72 and 1 at 3.37 Å), 6 Ti at 2.86 to 3.10 Å and 5 Ta (2 at 2.89, 2 at 3.21 and 1 at 3.33 Å)", "Mo": "6 Ti (4 at 2.70 and 2 at 3.38 Å), 6 Ta (4 at 2.72 and 2 at 3.37 Å) and 2 Mo at 3.21 Å"}, "lowest_mixture_of_other_formulas": [{"formula": "Ta2Mo", "space_group": "I4/mmm", "share_of_atoms": 0.6, "formation_energy_eV_per_atom": -0.158, "structure_is_from": "Alexandria"}, {"formula": "Ti", "share_of_atoms": 0.4}], "energy_above_that_mixture_meV_per_atom": 47}, "structure": {"cell": {"a": 10.294, "b": 3.211, "c": 7.251, "beta": 134.62}, "sites": [["Ti", "4i", 0.2176, 0, 0.8062], ["Ta", "4i", 0.4098, 0, 0.6211], ["Mo", "2a", 0, 0, 0]], "relaxed_in": "r²SCAN", "before_relaxation": {"source": "a calculated one from the Alexandria database", "space_group": "C2/m", "cell": {"a": 10.311, "b": 3.222, "c": 7.283, "beta": 134.7}, "sites": [["Ti", "4i", 0.2158, 0, 0.8051], ["Ta", "4i", 0.4099, 0, 0.6204], ["Mo", "2a", 0, 0, 0]]}}, "notes_on_the_results": {"notes": ["No lower state came from starting with parallel or opposed spins."]}, "run_times": {"relaxation_and_ground_state": ["The learned potential PET-MAD, first guess at the structure, which DFT may not use (5 atoms): 10 s on 4 vCPUs (AMD EPYC).", "r²SCAN single point, 12 runs (5 atoms): from 8 s (384 k-points, light settings) to 23 s (375 k-points, spin-polarised, light settings) on 4 vCPUs (AMD EPYC), summing to 2.8 min.", "r²SCAN single point, 5 runs (10 atoms, 192 k-points, spin-polarised, light settings): 7 to 10 s each on 16 vCPUs (AMD EPYC), summing to 47 s.", "r²SCAN relaxation (5 atoms, 432 k-points, 6 steps): 10 s on 16 vCPUs (AMD EPYC).", "r²SCAN single point with band energies (5 atoms, 576 k-points, bands at 661 k-points): 9 s on 16 vCPUs (AMD EPYC).", "r²SCAN single point with density of states (5 atoms, 192 k-points, 1,536-point k-mesh for the density of states): 15 s on 4 vCPUs (AMD EPYC).", "r²SCAN+SOC single point with density of states (5 atoms, 192 k-points, 1,536-point k-mesh for the density of states): 17 s on 16 vCPUs (AMD EPYC).", "Together these used 35 vCPU-minutes."]}}